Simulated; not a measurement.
{"material": "amorphous Al₀.₈Si₀.₂O₁.₆ on GaN", "family": "amorphous insulators on GaN and silicon carbide", "design": {"channel": "GaN", "host": "Al", "guest": "Si", "share": 0.2, "nitrogen": 0}, "what": "one cell of amorphous Al₀.₈Si₀.₂O₁.₆", "formula": "Al36O72Si9", "method": "Quenched from the melt with the learned potential PET-MAD, which also gave the vibrations, and relaxed with its cell in r²SCAN (our DFT code). The gap with vibrations is from one snapshot, so its difference from the gap at rest is noisy. A gap is at Γ. It passes over one filled level for every 20 anions, and up to as many empty ones that are spread over fewer than ten atoms. Our DFT code is version 0.2.0, and VASP is version 6.6.1, in our patched build r10. PET-MAD gives forces in two ways, as the gradient of its energy and by a quicker direct prediction, which needn't agree with it. This cell was quenched with the gradient, and the glasses in the method's own check against measurements with the direct forces. The optical permittivity is from r²SCAN in VASP.", "check_against_measurements": {"summary": "Barriers for holes were compared with 18 photoemission values from three groups, mostly of simple oxides on GaN. A change of insulator within one group's values was 0.63 eV off, against 1.03 eV for predicting no change, but among the metal oxides alone it was hardly better than predicting no change. Barriers for electrons failed the same check (1.6 eV off, no better than no change), and oxynitrides, the interface's own dipole and the other properties are unchecked.", "properties": {"barrier for holes": {"bar": "missed, with an error in a change of 0.63 eV, where 0.5 was allowed and predicting no change gives 1.03", "least_change_taken_as_resolved": "0.65 eV"}}, "failed": {"barrier for electrons": "an error in a change of 1.63 eV, against a bar of 0.50 and 1.60 for predicting no change"}}, "known_limit": "Against 12 measured cases on GaN and SiC, ten of this method's conduction edges were within about 0.8 eV, as often high as low. MgO's was about 3 eV too low, and that of an oxide of Al and Ti 1.5 eV too high. So a change in the barrier for electrons between insulators was no better than predicting none.", "caveats": ["By our own rule, a cell is partly crystallised if its cations' strongest Bragg peak is over half a perfect crystal's. Glassy ones have 0.15 to 0.4 of it, and some lie between.", "The hybrid's gaps of these glasses can miss those of real films by about 2 eV either way. Silica's is 9.9 eV against a measured 8.9 (Afanas'ev and Stesmans, 2000), and MgO's barriers on GaN are 2.3 eV for holes and 0.1 for electrons, against a measured 1.2 and 2.8 (Supardan and colleagues, 2019)."], "quench_ps": 13.8, "partly_crystallised": false, "density_g_cm3": 2.569, "optical_permittivity_zz": 2.421, "gap_ev": {"r2scan": 4.646, "hse06": 5.751, "dielectric_dependent_pbe0": 8.155, "dielectric_dependent_pbe0_with_vibrations": 8.1}, "cations": {"Al": {"anions_around": 4.361, "median_bond_angstrom": 1.794}, "Si": {"anions_around": 4.0, "median_bond_angstrom": 1.619}}, "largest_force_left_ev_angstrom": 0.034, "structure_from_learned_potential": {"lattice_angstrom": [[11.599, 0.0, 0.0], [0.0, 11.599, 0.0], [0.0, 0.0, 11.599]], "sites_fractional": [["O", 0.3562, 0.5251, 0.0428], ["O", 0.1577, 0.3321, 0.3305], ["O", 0.7927, 0.7413, 0.9407], ["O", 0.108, 0.2996, 0.0188], ["Al", 0.4459, 0.6927, 0.5055], ["O", 0.2943, 0.5391, 0.287], ["O", 0.0205, 0.0997, 0.9358], ["Al", 0.8312, 0.5802, 0.1967], ["Al", 0.8025, 0.9788, 0.6388], ["Al", 0.4116, 0.3628, 0.0537], ["O", 0.6164, 0.077, 0.1306], ["Al", 0.5785, 0.0136, 0.8143], ["Al", 0.0045, 0.619, 0.417], ["O", 0.274, 0.8945, 0.7829], ["Al", 0.8988, 0.486, 0.5846], ["O", 0.2852, 0.4751, 0.7599], ["Al", 0.6979, 0.7773, 0.2944], ["Al", 0.432, 0.6397, 0.9743], ["Al", 0.9386, 0.3148, 0.7709], ["Al", 0.121, 0.3242, 0.1746], ["O", 0.7649, 0.5484, 0.5586], ["O", 0.8567, 0.0735, 0.534], ["O", 0.7572, 0.2584, 0.2513], ["O", 0.7206, 0.6858, 0.4098], ["Al", 0.3875, 0.8447, 0.8682], ["Al", 0.2386, 0.5277, 0.1414], ["O", 0.8241, 0.9728, 0.08], ["O", 0.0231, 0.8724, 0.2323], ["O", 0.796, 0.8747, 0.5266], ["O", 0.4257, 0.204, 0.0573], ["O", 0.0922, 0.2655, 0.7934], ["Al", 0.7918, 0.7176, 0.5451], ["O", 0.4822, 0.3967, 0.6674], ["Si", 0.2076, 0.9592, 0.6817], ["Si", 0.4404, 0.8784, 0.3256], ["O", 0.498, 0.1631, 0.54], ["Al", 0.3008, 0.6164, 0.7317], ["Al", 0.9158, 0.2054, 0.5718], ["O", 0.8853, 0.5372, 0.0615], ["O", 0.5568, 0.8143, 0.291], ["O", 0.3923, 0.7816, 0.0151], ["O", 0.3652, 0.7634, 0.3823], ["O", 0.6824, 0.038, 0.916], ["O", 0.5334, 0.7935, 0.5594], ["O", 0.4702, 0.1189, 0.7899], ["Al", 0.5277, 0.1899, 0.1693], ["Si", 0.6924, 0.9977, 0.0476], ["O", 0.9494, 0.6963, 0.8112], ["O", 0.279, 0.0696, 0.6274], ["O", 0.0573, 0.5547, 0.9158], ["O", 0.4435, 0.9787, 0.42], ["O", 0.6145, 0.8717, 0.0586], ["Si", 0.526, 0.0959, 0.4208], ["Al", 0.1752, 0.7264, 0.5747], ["Si", 0.0447, 0.7452, 0.1851], ["O", 0.9899, 0.4932, 0.7074], ["Si", 0.884, 0.2167, 0.2852], ["O", 0.1489, 0.6575, 0.7149], ["O", 0.2891, 0.3589, 0.1656], ["O", 0.8742, 0.3415, 0.6281], ["O", 0.6169, 0.3889, 0.4221], ["Al", 0.6053, 0.8373, 0.6754], ["Al", 0.6732, 0.7291, 0.0339], ["O", 0.7958, 0.8877, 0.3015], ["Al", 0.7911, 0.9934, 0.4143], ["O", 0.6568, 0.0553, 0.4129], ["O", 0.9413, 0.6755, 0.54], ["O", 0.4238, 0.9861, 0.9584], ["O", 0.1455, 0.6748, 0.4334], ["O", 0.0996, 0.044, 0.7205], ["O", 0.8825, 0.9302, 0.7652], ["O", 0.9113, 0.3654, 0.9052], ["O", 0.9011, 0.1635, 0.7294], ["O", 0.3107, 0.2629, 0.6981], ["Al", 0.0011, 0.4332, 0.0039], ["Al", 0.8967, 0.9522, 0.2081], ["Al", 0.4588, 0.9012, 0.0802], ["Al", 0.6567, 0.3663, 0.2745], ["O", 0.8876, 0.0755, 0.2993], ["O", 0.5253, 0.8673, 0.8017], ["Al", 0.9254, 0.6553, 0.9687], ["Al", 0.9699, 0.0518, 0.8047], ["O", 0.3675, 0.3696, 0.4482], ["Al", 0.0565, 0.3304, 0.4407], ["O", 0.9838, 0.2632, 0.2016], ["Al", 0.6733, 0.5382, 0.4347], ["O", 0.5763, 0.6274, 0.9948], ["O", 0.7419, 0.4966, 0.2858], ["O", 0.9619, 0.6484, 0.2696], ["Al", 0.4923, 0.4105, 0.5144], ["Si", 0.1162, 0.1996, 0.9211], ["O", 0.6591, 0.9842, 0.6853], ["Al", 0.4074, 0.1501, 0.6534], ["O", 0.3201, 0.6686, 0.5897], ["O", 0.1784, 0.6957, 0.1952], ["Si", 0.3794, 0.3744, 0.7599], ["O", 0.7337, 0.7516, 0.6947], ["O", 0.3859, 0.9247, 0.2076], ["O", 0.0052, 0.7423, 0.0555], ["O", 0.0787, 0.2389, 0.5631], ["Al", 0.8313, 0.7902, 0.8026], ["O", 0.5208, 0.565, 0.4814], ["O", 0.2429, 0.1479, 0.906], ["O", 0.0967, 0.4734, 0.1315], ["Al", 0.2532, 0.6776, 0.3266], ["O", 0.922, 0.2598, 0.4166], ["Al", 0.1703, 0.191, 0.678], ["Al", 0.389, 0.1339, 0.9277], ["O", 0.3829, 0.6836, 0.8332], ["O", 0.4906, 0.1759, 0.3121], ["O", 0.7411, 0.7001, 0.1684], ["Si", 0.0421, 0.5943, 0.7825], ["O", 0.4139, 0.3441, 0.8937], ["O", 0.5458, 0.3486, 0.1636], ["O", 0.1625, 0.8711, 0.586], ["O", 0.0009, 0.4727, 0.4621], ["Al", 0.3013, 0.3874, 0.3219]]}, "structure_after_r2scan": {"lattice_angstrom": [[11.249, 0.093, 0.04], [0.093, 11.745, 0.119], [0.04, 0.119, 11.629]], "sites_fractional": [["O", 0.3544, 0.5239, 0.0389], ["O", 0.1596, 0.3311, 0.3316], ["O", 0.7888, 0.7437, 0.9445], ["O", 0.1058, 0.2962, 0.0197], ["Al", 0.44, 0.7022, 0.5066], ["O", 0.3026, 0.5336, 0.2828], ["O", 0.0194, 0.0959, 0.9414], ["Al", 0.8329, 0.5822, 0.1968], ["Al", 0.8027, 0.9848, 0.6457], ["Al", 0.4143, 0.3662, 0.0562], ["O", 0.638, 0.0879, 0.1282], ["Al", 0.5697, 0.0095, 0.8289], ["Al", 0.0045, 0.6158, 0.4156], ["O", 0.2661, 0.8882, 0.777], ["Al", 0.8972, 0.4701, 0.5917], ["O", 0.2748, 0.4723, 0.7545], ["Al", 0.7076, 0.7829, 0.2991], ["Al", 0.4276, 0.6416, 0.9736], ["Al", 0.9238, 0.2976, 0.7816], ["Al", 0.1232, 0.3229, 0.1751], ["O", 0.777, 0.5565, 0.5622], ["O", 0.8558, 0.0748, 0.535], ["O", 0.7503, 0.2606, 0.2588], ["O", 0.7325, 0.6916, 0.4156], ["Al", 0.3817, 0.8243, 0.8472], ["Al", 0.2356, 0.5276, 0.1413], ["O", 0.8343, 0.9628, 0.0838], ["O", 0.0371, 0.8669, 0.2269], ["O", 0.7977, 0.8793, 0.5351], ["O", 0.4413, 0.2138, 0.0572], ["O", 0.085, 0.2575, 0.7962], ["Al", 0.8038, 0.7244, 0.5507], ["O", 0.4818, 0.4008, 0.6687], ["Si", 0.2023, 0.9564, 0.6742], ["Si", 0.4375, 0.8804, 0.3166], ["O", 0.4953, 0.157, 0.5319], ["Al", 0.2944, 0.612, 0.7221], ["Al", 0.9122, 0.203, 0.5743], ["O", 0.878, 0.5349, 0.0613], ["O", 0.5639, 0.8231, 0.2949], ["O", 0.3854, 0.7895, 0.9974], ["O", 0.3661, 0.7644, 0.3748], ["O", 0.6955, 0.0269, 0.9129], ["O", 0.5217, 0.8053, 0.5612], ["O", 0.4785, 0.1292, 0.7845], ["Al", 0.5464, 0.1988, 0.1684], ["Si", 0.7009, 0.9969, 0.0478], ["O", 0.9388, 0.6855, 0.8108], ["O", 0.2792, 0.0674, 0.6282], ["O", 0.0541, 0.5465, 0.9155], ["O", 0.4312, 0.9838, 0.4043], ["O", 0.6134, 0.8774, 0.0631], ["Si", 0.5213, 0.094, 0.4124], ["Al", 0.1427, 0.7268, 0.5684], ["Si", 0.0493, 0.7408, 0.1801], ["O", 0.9913, 0.4886, 0.7059], ["Si", 0.8821, 0.2163, 0.2888], ["O", 0.141, 0.6591, 0.7158], ["O", 0.291, 0.3569, 0.1655], ["O", 0.8643, 0.3325, 0.638], ["O", 0.6229, 0.3987, 0.432], ["Al", 0.6044, 0.845, 0.671], ["Al", 0.671, 0.736, 0.0426], ["O", 0.812, 0.8862, 0.3108], ["Al", 0.7953, 0.9922, 0.4185], ["O", 0.6549, 0.0481, 0.4059], ["O", 0.9656, 0.6948, 0.5391], ["O", 0.4494, 0.0086, 0.9535], ["O", 0.1485, 0.6687, 0.4245], ["O", 0.095, 0.0421, 0.7213], ["O", 0.8852, 0.924, 0.7683], ["O", 0.901, 0.3597, 0.9097], ["O", 0.8895, 0.152, 0.7353], ["O", 0.308, 0.2617, 0.6937], ["Al", 0.9946, 0.4279, 0.0043], ["Al", 0.9081, 0.9527, 0.2123], ["Al", 0.4523, 0.9067, 0.0644], ["Al", 0.6561, 0.3759, 0.2831], ["O", 0.8925, 0.0766, 0.3005], ["O", 0.5229, 0.8635, 0.8007], ["Al", 0.9221, 0.651, 0.9683], ["Al", 0.9665, 0.0441, 0.8141], ["O", 0.3695, 0.3749, 0.4511], ["Al", 0.0565, 0.3294, 0.4419], ["O", 0.982, 0.2649, 0.2036], ["Al", 0.6792, 0.5474, 0.4398], ["O", 0.5727, 0.6351, 0.0083], ["O", 0.7453, 0.5023, 0.2919], ["O", 0.9648, 0.6464, 0.2675], ["Al", 0.4922, 0.4227, 0.518], ["Si", 0.1159, 0.1958, 0.9255], ["O", 0.6552, 0.9866, 0.6914], ["Al", 0.4101, 0.1491, 0.6506], ["O", 0.3089, 0.6716, 0.5841], ["O", 0.1861, 0.6856, 0.1868], ["Si", 0.3729, 0.372, 0.7562], ["O", 0.7313, 0.7512, 0.6945], ["O", 0.3811, 0.9169, 0.1951], ["O", 0.0062, 0.7351, 0.0523], ["O", 0.0759, 0.2375, 0.5656], ["Al", 0.8256, 0.7891, 0.8054], ["O", 0.5225, 0.5757, 0.4858], ["O", 0.2476, 0.1471, 0.9101], ["O", 0.0928, 0.4692, 0.1311], ["Al", 0.2607, 0.6709, 0.3217], ["O", 0.9184, 0.2609, 0.4192], ["Al", 0.1678, 0.1861, 0.6813], ["Al", 0.4009, 0.1561, 0.9238], ["O", 0.3815, 0.671, 0.8266], ["O", 0.4911, 0.1809, 0.3064], ["O", 0.7446, 0.7054, 0.1739], ["Si", 0.0378, 0.5871, 0.7823], ["O", 0.4058, 0.3358, 0.8904], ["O", 0.5487, 0.3594, 0.1686], ["O", 0.1544, 0.8723, 0.5796], ["O", 0.9968, 0.4711, 0.4657], ["Al", 0.3079, 0.3839, 0.3208]]}, "run_times": ["r²SCAN and HSE06 on the channel's crystal in our DFT code (4 atoms): 11 s on 16 vCPUs (Intel Xeon).", "melt and quench of the insulator on the channel with PET-MAD, 10 runs (307 atoms): 1,272 to 2,550 s each on 16 vCPUs (AMD EPYC).", "r²SCAN relaxation of the stack in our DFT code, 10 runs (397 atoms): 247 to 591 s each on 16 vCPUs (AMD EPYC, Intel Xeon).", "melt, quench and vibrations of the glass with PET-MAD, on its energy's gradient, 6 runs (117 atoms): 5,749 to 5,872 s each on 4 vCPUs (AMD EPYC).", "r²SCAN relaxation of the glass in our DFT code, 6 runs (117 atoms): 71 to 146 s each on 16 vCPUs (AMD EPYC).", "levels of the glass in our DFT code, once with HSE06 and twice with dielectric-dependent PBE0, 6 runs (117 atoms): 137 to 496 s each on 16 vCPUs (AMD EPYC, Intel Xeon)."]}